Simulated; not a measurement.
{"formula": "InAlS2", "space_group": "C2/m", "property": "relaxed structure and formation energy", "method": {"name": "r²SCAN+rVV10", "program": "dft"}, "notes": ["A learned potential took the relaxation's first steps, and DFT finished it. No distortion of lower symmetry was looked for, except any that an order of spins or orbitals brings, so the crystal may be unstable against one.", "The hull is built from a list of measured and predicted phases of these elements, in the same method. Most of those were relaxed by a learned potential and then loosely by DFT, which in a few left the potential's cell as it was.", "The states at the Fermi level are averaged over about 0.1 eV.", "A label such as S1 counts that element's sites, in the structure's order.", "The formation energy is relative to fcc In, fcc Al and orthorhombic S₈."], "structure": {"cell": {"a": 10.405, "b": 5.781, "c": 6.611, "beta": 92.89}, "sites": [["In", "4i", 0.2314, 0, 0.5504], ["Al", "4g", 0, 0.2536, 0], ["S", "4i", 0.0075, 0, 0.7415], ["S", "4i", 0.3351, 0, 0.9601]], "relaxed_in": "r²SCAN+rVV10", "before_relaxation": {"source": "a calculated one from the Alexandria database", "space_group": "C2/m", "cell": {"a": 10.789, "b": 5.871, "c": 6.723, "beta": 93.26}, "sites": [["In", "4i", 0.2322, 0, 0.5615], ["Al", "4g", 0, 0.2527, 0], ["S", "4i", 0.0103, 0, 0.7448], ["S", "4i", 0.3404, 0, 0.9592]]}}, "values": {"formation_energy_eV_per_atom": -0.948, "energy_above_hull_meV_per_atom": 61, "cohesive_energy_eV_per_atom": 4.08, "band_gap_eV": 0.0, "states_at_fermi_level_per_eV_per_atom": 0.02, "unenhanced_sommerfeld_coefficient_mJ_per_K2_per_mol_of_atoms": 0.05, "density_g_per_cm3": 3.44, "volume_Å3_per_atom": 24.82, "magnetic_order": "none", "dimensions_of_bonding": 3, "is_polar": false, "nearest_neighbours_Å": {"Al–S": 2.24, "In–S": 2.71}, "neighbours": {"In": "3 S (1 at 2.71, 1 at 2.86 and 1 at 3.07 Å) and 2 In at 3.00 Å [InS₃, flat, with angles of 67, 81 and 148°]", "Al": "4 S (2 at 2.24 and 2 at 2.26 Å) [AlS₄ tetrahedron, angles 99 to 117°]", "S1": "2 Al at 2.26 Å (81° apart) and 2 In at 2.71 and 3.07 Å", "S2": "2 Al at 2.24 Å (79° apart) and 1 In at 2.86 Å"}, "shortest_distances_of_other_pairs_Å": {"Al–Al": 2.85}, "lowest_mixture_of_other_formulas": [{"formula": "Al2S3", "space_group": "I4_1/amd", "share_of_atoms": 0.625, "formation_energy_eV_per_atom": -1.26, "structure_is_from": "the Materials Project"}, {"formula": "InS", "space_group": "Pnnm", "share_of_atoms": 0.25, "formation_energy_eV_per_atom": -0.706, "structure_is_from": "the Materials Project"}, {"formula": "In", "share_of_atoms": 0.125}], "energy_above_that_mixture_meV_per_atom": 16}, "notes_on_the_results": {"notes": ["Through its 3 S, In shares an edge with 1 In, and corners with 6 Al. Through its 4 S, Al shares edges with 2 Al, and corners with 6 In.", "The crystal lies 61 meV per atom above another structure of this formula, one from OQMD in space group I4/mcm. That structure has a formation energy of −1.009 eV per atom and 22.3 Å³ per atom, and is listed with 8 atoms in its primitive cell. On its own mesh of k-points, that structure's gap is zero in r²SCAN+rVV10.", "No moments survive from a start with parallel spins.", "It has no gap, as the valence and conduction bands overlap, by at least 0.25 eV."], "on_the_method": {"known_error": "On compounds with a large volume per atom in our tests, it missed measured formation enthalpies by 0.06 eV per atom and volumes by 1.7% on average. Its competing phases and elements may have used any of our builds. Put on one zero, their energies agreed within 0.13 meV per atom in nine of ten, but about one magnetic run in fifty ended in another state."}}, "run_times": {"relaxation_and_ground_state": ["The learned potential PET-MAD, first guess at the structure, which DFT may not use (8 atoms): 14 s on 4 vCPUs (AMD EPYC).", "r²SCAN+rVV10 single point, 2 runs (8 atoms): 13 s (48 k-points, spin-polarised) and 16 s (180 k-points, light settings) on 4 vCPUs.", "r²SCAN+rVV10 single point, 2 runs (8 atoms): 8 s (486 k-points) and 9 s (180 k-points, spin-polarised, light settings) on 16 vCPUs (AMD EPYC).", "r²SCAN+rVV10 relaxation (8 atoms, 200 k-points, 9 steps): 14 s on 16 vCPUs (AMD EPYC).", "r²SCAN+rVV10 single point with band energies, 2 runs (8 atoms, 240 k-points): 6 s (bands at 20 k-points) and 13 s (bands at 315 k-points) on 16 vCPUs (AMD EPYC).", "Together these used 16 vCPU-minutes."]}}